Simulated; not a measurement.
{"formula": "Na2CO3", "space_group": "C2/m", "property": "Seebeck coefficient against doping and temperature", "of": {"carriers": "holes"}, "method": {"name": "Boltzmann equation at a constant relaxation time, on HSE06's bands with spin–orbit coupling, as our own script fitted them to its levels and r²SCAN's", "program": "The DFT code and BoltzTraP2 26.3.1", "known_error": "In our only tests with gaps over 1 eV in r²SCAN, on three oxides and TiCoSb, whose gaps reach 2.2 eV, it fell short of all 14 measured coefficients, typically by a third."}, "notes": ["BoltzTraP2 interpolated the bands from 155 k-points that symmetry leaves distinct, and misses further points near the edges by about 1 meV.", "Each mass is that of one parabolic band with as many holes and the same conductivity or Seebeck coefficient.", "While one sign of carrier conducts, the coefficient depends on how the relaxation time changes with energy, and not on its length. The second set of values has scattering in proportion to the density of states, which in doped crystals missed measurements by more, nearly always falling short, and sometimes had the wrong sign.", "Doping only moves the Fermi level in the static crystal's bands, which is crude at 10²¹ per cm³. Phonon drag and polarons are left out, and whether the crystal can be so doped or so heated isn't calculated.", "The remaining notes are on the crystal's structure and ground state.", "The gap in r²SCAN is typically 20 to 30% too narrow, by our tests."], "caution": "Some of these results are doubtful; see the notes after them.", "structure": {"cell": {"a": 8.813, "b": 5.276, "c": 5.949, "beta": 103.11}, "sites": [["Na", "2a", 0, 0, 0], ["Na", "2c", 0, 0, 0.5], ["Na", "4i", 0.3312, 0, 0.2603], ["C", "4i", 0.3361, 0, 0.7504], ["O", "4i", 0.2125, 0, 0.8312], ["O", "8j", 0.1017, 0.2892, 0.2914]], "relaxed_in": "r²SCAN", "starting_structure": "a calculated one from the Materials Project"}, "values": {"net_doping_per_cm3": [1e+18, 1e+19, 1e+20, 1e+21], "seebeck_coefficient_microvolt_per_K": {"300 K": [688, 490, 294, 119], "600 K": [772, 574, 376, 185], "900 K": [812, 613, 415, 219]}, "seebeck_coefficient_with_scattering_by_density_of_states_microvolt_per_K": {"300 K": [643, 445, 251, 84], "600 K": [725, 526, 329, 140], "900 K": [768, 570, 372, 177]}, "seebeck_coefficient_by_axis_microvolt_per_K": {"best conducting": {"300 K": [691, 493, 296, 118], "600 K": [772, 574, 376, 185], "900 K": [812, 614, 416, 220]}, "second": {"300 K": [686, 488, 293, 122], "600 K": [773, 575, 377, 187], "900 K": [812, 614, 416, 220]}, "third": {"300 K": [668, 470, 271, 92], "600 K": [739, 541, 343, 152], "900 K": [781, 583, 384, 190]}}, "conductivity_over_relaxation_time_1e18_per_ohm_m_s": {"300 K": [0.0085, 0.085, 0.84, 7.7], "600 K": [0.0073, 0.073, 0.72, 6.8], "900 K": [0.0061, 0.061, 0.6, 5.7]}, "conductivity_over_relaxation_time_by_axis_1e18_per_ohm_m_s": {"best conducting": {"300 K": [0.015, 0.15, 1.5, 14], "600 K": [0.013, 0.13, 1.3, 12], "900 K": [0.011, 0.11, 1.1, 10]}, "second": {"300 K": [0.01, 0.1, 0.98, 8.9], "600 K": [0.0086, 0.086, 0.85, 8.1], "900 K": [0.0072, 0.072, 0.71, 6.8]}, "third": {"300 K": [0.00081, 0.0081, 0.079, 0.58], "600 K": [0.00056, 0.0056, 0.055, 0.46], "900 K": [0.0004, 0.004, 0.039, 0.35]}}, "fermi_level_below_the_valence_band_top_eV": {"300 K": [-0.15, -0.09, -0.02, 0.06], "600 K": [-0.35, -0.23, -0.11, 0.03], "900 K": [-0.57, -0.39, -0.21, -0.02]}, "conductivity_mass_in_electron_masses": {"300 K": [3.3, 3.3, 3.4, 3.7], "600 K": [3.9, 3.9, 3.9, 4.1], "900 K": [4.6, 4.6, 4.7, 4.9]}, "seebeck_mass_in_electron_masses": {"300 K": [4.5, 4.5, 4.5, 4.5], "600 K": [4.3, 4.3, 4.3, 4.2], "900 K": [3.9, 3.9, 3.9, 3.8]}, "highest_power_factor_over_relaxation_time_1e10_W_per_m_K2_s": {"300 K": 11, "600 K": 23, "900 K": 28}, "doping_at_that_power_factor_per_cm3": {"300 K": 7e+20, "600 K": 1e+21, "900 K": 1e+21}, "seebeck_coefficient_at_that_power_factor_microvolt_per_K": {"300 K": 144, "600 K": 185, "900 K": 219}, "gap_of_these_bands_eV": 6.01}, "ground_state": {"method": "r²SCAN", "program": "dft", "energy_above_hull_meV_per_atom": 0, "magnetic_order": "none"}, "notes_on_the_results": {"notes": ["The bands are r²SCAN's, corrected by a fit to HSE06's own levels at 55 k-points. Near the edges the fit misses a point that is left out of it by about 1 meV, on average.", "The bands have a gap of 6.01 eV, against a gap of 4.84 eV in r²SCAN with spin–orbit coupling.", "Within 0.3 eV of their top, the valence bands have maxima at the zone-boundary point k = (0, 0, 0.5) (one valley) and at Γ (one valley, 0.07 eV lower). Here k is in the reciprocal axes of the conventional cell. Valleys with a barrier of under 15 meV between them count as one.", "The values without an axis are for grains of all orientations side by side. In so low a symmetry the axes are the conductivity's principal ones, which are found anew at each doping and temperature. It can conduct under 5% as well along the third as it does at best, so the coefficient there is of little use.", "The highest power factor is sought among the dopings of 10¹⁷ to 10²¹ per cm³ that give the coefficient the carriers' own sign, and leave the Fermi level within 0.5 eV of the gap. At 600 and 900 K it is still rising at one of those limits."]}, "run_times": {"this_property": ["r²SCAN+SOC single point with band energies, 5 runs (12 atoms, 72 k-points): from 6 s (bands at 5 k-points) to 13 s (bands at 93 k-points) on 16 vCPUs, summing to 42 s.", "Gaussian-process model of a hybrid's correction to the bands, 3 runs: 1 s each on 4 vCPUs (AMD EPYC), summing to 3 s.", "HSE06+SOC single point with band energies, 2 runs (12 atoms, 36 k-points, light settings): 56 s (bands at 23 k-points) and 70 s (bands at 19 k-points) on 16 vCPUs (Intel Xeon).", "BoltzTraP2, band interpolation and Boltzmann transport (12 atoms, 5 bands, 155 irreducible k-points): 5 s on 4 vCPUs (AMD EPYC).", "BoltzTraP2, band interpolation and search for valleys (12 atoms, 5 bands, 155 irreducible k-points): 3 s on 4 vCPUs (AMD EPYC).", "Together these used 46 vCPU-minutes."]}}